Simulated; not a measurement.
{"formula": "Os", "space_group": "P6_3/mmc", "property": "the elastic constants, and the bulk, shear and Young's moduli", "method": {"name": "small strains, starting from the crystal as relaxed in r²SCAN", "program": "our DFT code", "run_in": "r²SCAN", "as_run": ["Our DFT code strained the relaxed crystal, in r²SCAN."], "in_general": "The cell is strained slightly along each independent direction, its atoms are relaxed, and the elastic constants are read from the stresses, in the ground state's own method and magnetic order. The moduli are Hill's means for a dense polycrystal at 0 K. They say how a perfect crystal gives at first, and nothing of when it yields or breaks. Our DFT code, VASP or ABINIT gives the forces and stresses, and our own scripts fit the constants to them. Outside our DFT code they also relax the atoms, and they correct VASP's stress for its cutoff."}, "notes": ["Our DFT code strained the relaxed crystal, in r²SCAN."], "values": {"bulk_modulus_in_GPa": 431, "shear_modulus_in_GPa": 280, "Young's_modulus_in_GPa": 691}, "structure": {"cell": {"a": 2.738, "c": 4.316}, "sites": [["Os", "2c", "1/3", "2/3", 0.25]], "relaxed_in": "r²SCAN", "starting_structure": "a measured one from the Crystallography Open Database"}, "notes_on_the_results": {"notes": ["Elastic constants in GPa (atoms relaxed under strains of about 2%, x along a and y in the plane of a and b): C₁₁ = 786, C₁₂ = 240, C₁₃ = 235, C₃₃ = 889, C₄₄ = 274.", "A polycrystal, by Hill's mean: bulk modulus 431 GPa, shear modulus 280 GPa, Young's modulus 691 GPa, Poisson's ratio 0.23."]}, "run_times": {"this_calculation": ["Our DFT code, r²SCAN relaxation in a fixed cell for the elastic constants, 4 runs (2 atoms, 17,100 k-points): from 4 s (1 step) to 42 s (4 steps) on 16 vCPUs, summing to 91 s."]}}